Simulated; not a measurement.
{"series": "Exchange of hydroxide, oxide or water for C₂H₅NO₂, to give Sn(IV) with 1 × glycinate, at a net charge of q", "what_changes": "the net charge q, by protons", "about": "These values are gathered from the members' own records, and the series may have further members that aren't given here. A pair of members is compared in the methods that have both. The methods disagree on it if two put it in opposite orders, each by more than any stated margin, and it's otherwise too close to tell if one is within that margin. Signs are counted likewise. A percentage is null where the mean size is within the margin. Agreement between methods doesn't show that they're right.", "quantities": [{"quantity": "log₁₀ K of exchange, with 12 outer waters", "methods_and_checks": ["Single points in def2-TZVPD and SMD water, with any CCSD(T) in a local approximation (DLPNO) and near its basis limit, on B3LYP-D4's structures and vibrations of the lowest forms that a learned potential proposed, at 25 °C. Any CCSD(T) has ωB97M-V's outer waters. All methods share their arrangements, which scatter by about 6 kJ/mol a solute, so small differences between members may be chance. We found too few measured constants of this sort to check it. As a rough guide, this is the check of our binding constants. Against 553 binding constants that were measured, or follow from measured constants, ωB97M-V's values with 12 outer waters were 2.5 powers of ten off on average (50% of their mean size), with a mean error of +1.8."], "members": [{"member": "q = 0", "note": "[Sn(OH)₄(H₂O)₂] + C₂H₅NO₂ ⇌ [Sn(C₂H₄NO₂)(OH)₃(H₂O)] + 2 H₂O.", "ωB97M-V": 4.0, "PBE0-D3(BJ)": 4.4, "r²SCAN-D4": 2.5, "CCSD(T)": 4.6}, {"member": "q = −2", "note": "[Sn(OH)₆]²⁻ + C₂H₅NO₂ ⇌ [Sn(C₂H₄NO₂)(OH)₅]²⁻ + H₂O.", "ωB97M-V": 1.1, "PBE0-D3(BJ)": 0.4, "r²SCAN-D4": -1.0, "CCSD(T)": 1.1}], "agreement": {"margin": 0.5, "all methods": {"on_each_member's_sign": {"agree": 1, "disagree": 1}, "on_each_pair's_order": {"agree": 1, "disagree": 0}}, "PBE0-D3(BJ) against ωB97M-V": {"on_each_member's_sign": {"agree": 1, "disagree": 0, "too_close_to_tell": 1}, "on_each_pair's_order": {"agree": 1, "disagree": 0}, "mean_difference": -0.15, "mean_absolute_difference_as_percent_of_the_mean_size": 21.6, "mean_absolute_difference_in_changes_between_members_as_percent_of_their_mean_size": 37.9}, "r²SCAN-D4 against ωB97M-V": {"on_each_member's_sign": {"agree": 1, "disagree": 1}, "on_each_pair's_order": {"agree": 1, "disagree": 0}, "mean_difference": -1.8, "mean_absolute_difference_as_percent_of_the_mean_size": 70.6, "mean_absolute_difference_in_changes_between_members_as_percent_of_their_mean_size": 20.7}, "CCSD(T) against ωB97M-V": {"on_each_member's_sign": {"agree": 2, "disagree": 0}, "on_each_pair's_order": {"agree": 1, "disagree": 0}, "mean_difference": 0.3, "mean_absolute_difference_as_percent_of_the_mean_size": 11.8, "mean_absolute_difference_in_changes_between_members_as_percent_of_their_mean_size": 20.7}}}, {"quantity": "log₁₀ K of exchange, with no outer waters", "methods_and_checks": ["Single points in def2-TZVPD and SMD water, with any CCSD(T) in a local approximation (DLPNO) and near its basis limit, on B3LYP-D4's structures and vibrations of the lowest forms that a learned potential proposed, at 25 °C. Each species' form was chosen by ωB97M-V, allowing for outer waters, and so needn't be its lowest without them, or in another method. We found too few measured constants of this sort to check it. As a rough guide, this is the check of our binding constants. Against 553 binding constants that were measured, or follow from measured constants, ωB97M-V's values with no outer waters were 9.3 powers of ten off on average (185% of their mean size), with a mean error of +9.3."], "members": [{"member": "q = 0", "note": "[Sn(OH)₄(H₂O)₂] + C₂H₅NO₂ ⇌ [Sn(C₂H₄NO₂)(OH)₃(H₂O)] + 2 H₂O.", "ωB97M-V": 8.7, "PBE0-D3(BJ)": 9.1, "r²SCAN-D4": 7.6, "LC-ωPBE-D3(BJ)": 9.6, "CCSD(T)": 9.3}, {"member": "q = −2", "note": "[Sn(OH)₆]²⁻ + C₂H₅NO₂ ⇌ [Sn(C₂H₄NO₂)(OH)₅]²⁻ + H₂O.", "ωB97M-V": 3.8, "PBE0-D3(BJ)": 4.1, "r²SCAN-D4": 3.3, "LC-ωPBE-D3(BJ)": 3.9, "CCSD(T)": 3.8}], "agreement": {"margin": 0.5, "all methods": {"on_each_member's_sign": {"agree": 2, "disagree": 0}, "on_each_pair's_order": {"agree": 1, "disagree": 0}}, "PBE0-D3(BJ) against ωB97M-V": {"on_each_member's_sign": {"agree": 2, "disagree": 0}, "on_each_pair's_order": {"agree": 1, "disagree": 0}, "mean_difference": 0.35, "mean_absolute_difference_as_percent_of_the_mean_size": 5.6, "mean_absolute_difference_in_changes_between_members_as_percent_of_their_mean_size": 2.0}, "r²SCAN-D4 against ωB97M-V": {"on_each_member's_sign": {"agree": 2, "disagree": 0}, "on_each_pair's_order": {"agree": 1, "disagree": 0}, "mean_difference": -0.8, "mean_absolute_difference_as_percent_of_the_mean_size": 12.8, "mean_absolute_difference_in_changes_between_members_as_percent_of_their_mean_size": 12.2}, "LC-ωPBE-D3(BJ) against ωB97M-V": {"on_each_member's_sign": {"agree": 2, "disagree": 0}, "on_each_pair's_order": {"agree": 1, "disagree": 0}, "mean_difference": 0.5, "mean_absolute_difference_as_percent_of_the_mean_size": 8.0, "mean_absolute_difference_in_changes_between_members_as_percent_of_their_mean_size": 16.3}, "CCSD(T) against ωB97M-V": {"on_each_member's_sign": {"agree": 2, "disagree": 0}, "on_each_pair's_order": {"agree": 1, "disagree": 0}, "mean_difference": 0.3, "mean_absolute_difference_as_percent_of_the_mean_size": 4.8, "mean_absolute_difference_in_changes_between_members_as_percent_of_their_mean_size": 12.2}}}, {"quantity": "the product's shortest bond from the centre to that ligand, in Å", "methods_and_checks": ["B3LYP-D4 in C-PCM water, with no outer waters. Each species' form was chosen by ωB97M-V, allowing for outer waters, and so needn't be its lowest without them, or in another method."], "members": [{"member": "q = 0", "note": "In [Sn(C₂H₄NO₂)(OH)₃(H₂O)].", "B3LYP-D4": 2.133}, {"member": "q = −2", "note": "In [Sn(C₂H₄NO₂)(OH)₅]²⁻.", "B3LYP-D4": 2.329}]}]}